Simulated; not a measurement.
{"formula": "Ta3Nb5", "space_group": "P4/mmm", "property": "electric field gradients and quadrupole couplings", "method": {"name": "r²SCAN", "program": "dft", "known_error": "In our tests on 74 crystals, 83 quadrupole couplings of various elements lay typically 10% from the measured ones, and within 25% four times in five, though small ones can be far off."}, "notes": ["The gradients are for atoms at rest. Vzz is the tensor's principal value of largest size. A coupling is the size of eQVzz/h, for the isotope's tabulated quadrupole moment Q (Stone, IAEA, INDC(NDS)-0833, 2021). A site's number counts its element's sites in the structure's order.", "Spin–orbit coupling is left out, which can move the gradients at and beside Ta. In our tests it moved some heavy elements' by next to nothing, and Bi's in Bi₂Se₃ by over half."], "caution": "Some of these results are doubtful; see the notes after them.", "values": {"sites": {"Ta1": {"Vzz_1e21_V_per_m2": 1.95, "asymmetry": 0.0, "isotope": "181Ta", "quadrupole_coupling_size_MHz": 149, "highest_NQR_line_MHz": 32.0}, "Ta2": {"Vzz_1e21_V_per_m2": 1.09, "asymmetry": 0.0, "isotope": "181Ta", "quadrupole_coupling_size_MHz": 83.9, "highest_NQR_line_MHz": 18.0}, "Nb1": {"Vzz_1e21_V_per_m2": 0.5, "asymmetry": 0.0, "Vzz_axis": "along c", "isotope": "93Nb", "quadrupole_coupling_size_MHz": 3.88, "highest_NQR_line_MHz": 0.647}, "Nb2": {"Vzz_1e21_V_per_m2": -0.6, "asymmetry": 0.0, "Vzz_axis": "along c", "isotope": "93Nb", "quadrupole_coupling_size_MHz": 4.67, "highest_NQR_line_MHz": 0.779}, "Nb3": {"Vzz_1e21_V_per_m2": -0.39, "asymmetry": 0.0, "Vzz_axis": "along c", "isotope": "93Nb", "quadrupole_coupling_size_MHz": 3.04, "highest_NQR_line_MHz": 0.507}}}, "structure": {"cell": {"a": 3.303, "c": 13.227}, "sites": [["Ta", "1a", 0, 0, 0], ["Ta", "2h", 0.5, 0.5, 0.3753], ["Nb", "1b", 0, 0, 0.5], ["Nb", "2g", 0, 0, 0.2491], ["Nb", "2h", 0.5, 0.5, 0.1258]], "relaxed_in": "r²SCAN", "starting_structure": "a calculated one from the Alexandria database"}, "ground_state": {"method": "r²SCAN", "program": "dft", "energy_above_hull_meV_per_atom": 7, "magnetic_order": "none"}, "notes_on_the_results": {"notes": ["At Nb2, a coarser mesh of k-points changes the gradient by 7%.", "At Nb3, a coarser mesh of k-points changes the gradient by 10%.", "By Löwdin's projections, Nb1's d orbitals hold 4.41 electrons, and dxy + dx²−y² − (dxz + dyz)/2 − dz² is 0.00, with z along the axis of Vzz; Nb2's d orbitals hold 4.39 electrons, and dxy + dx²−y² − (dxz + dyz)/2 − dz² is +0.01, with z along the axis of Vzz; Nb3's d orbitals hold 4.39 electrons, and dxy + dx²−y² − (dxz + dyz)/2 − dz² is +0.01, with z along the axis of Vzz. These counts move charge from anions to cations, so they compare only between sites with like neighbours, and to about 0.03 electron. A positive imbalance makes Vzz more positive, but uneven p orbitals, which aren't counted, often outweigh it.", "At Ta1 and Ta2, a coarser mesh of k-points may change the gradient by up to a quarter, or by 0.04 × 10²¹ V/m² where it is small."]}, "run_times": {"this_property": ["r²SCAN single point with electric field gradients (8 atoms, 2,704 k-points): 12 s on 16 vCPUs (AMD EPYC).", "r²SCAN single point with electric field gradients (8 atoms, 1,350 k-points): 28 s on 4 vCPUs (AMD EPYC).", "r²SCAN single point (8 atoms, 676 k-points): 20 s on 4 vCPUs (AMD EPYC).", "Together these used 6.4 vCPU-minutes."]}}